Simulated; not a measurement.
{"formula": "Cu2In2Te3S", "space_group": "C2", "property": "spontaneous polarisation and its reversal", "method": {"name": "r²SCAN+rVV10, with a search for a non-polar structure from which the Berry phase could be followed, at 0 K", "program": "The DFT code, with our own scripts for that search", "known_error": "The error of these figures isn't known, since our tests against measurement counted no such run."}, "notes": ["Of six far references that were found, DFT was given only the two that a learned potential, PET-OMat, chose after relaxing each itself. No value here is the potential's.", "References were sought only in the crystal's primitive cell. An antipolar order that needs a larger cell wasn't tried, and could lie far lower, even below the crystal.", "The search can miss a real ferroelectric, as in our tests it did NaNO₂, which reverses by turning its groups.", "The values leave out spin–orbit coupling.", "The remaining notes are on the crystal's structure and ground state.", "r²SCAN+rVV10 puts Cu's and Ag's filled d levels too high, so such a compound's gap is typically 0.6 to 1.1 eV too narrow, and can close.", "With spin–orbit coupling a gap in r²SCAN+rVV10 is usually too narrow, so it needn't be nearer the real one than the gap without."], "caution": "Some of these results are doubtful; see the notes after them.", "values": {"spontaneous_polarisation_μC_per_cm2": null, "switching_barrier_upper_bound_meV_per_atom": null, "polar_well_depth_upper_bound_meV_per_atom": null, "ideal_switching_field_upper_bound_MV_per_cm": null}, "structure": {"cell": {"a": 13.473, "b": 6.014, "c": 6.04, "beta": 116.6}, "sites": [["Cu", "4c", 0.1131, 0, 0.8351], ["In", "4c", 0.1203, 0.4564, 0.3844], ["Te", "2a", 0, 0.759, 0], ["Te", "4c", 0.2492, 0.7257, 0.7884], ["S", "2b", 0, 0.2036, 0.5]], "relaxed_in": "r²SCAN+rVV10", "starting_structure": "a calculated one from the Open Quantum Materials Database"}, "ground_state": {"method": "r²SCAN+rVV10", "program": "dft", "energy_above_hull_meV_per_atom": 20, "magnetic_order": "none"}, "notes_on_the_results": {"notes": ["This run failed a check, so its figures are only in these notes, as calculated, and aren't given as values. The non-polar structure that was found is so distant that, without a firm path to it, it says little of the polar well.", "No polarisation or barrier is given. The reference is a non-polar structure halfway to the reversed crystal, but it has no gap, or one under 0.15 eV, in r²SCAN+rVV10 (whose gaps are usually too narrow). Each atom is taken straight to a nearby place of its kind in the reversed copy, so routes on which a group turns far, and most on which layers slide, aren't tried.", "Relaxed with its symmetry held, the reference has space group Immm, and came out 308 meV per atom above the crystal.", "With its own axes and origin, it has a = 4.004 Å, b = 6.437 Å and c = 15.143 Å, with Cu at 4i (0, 0, 0.4163), In at 4i (0, 0, 0.1457), Te at 2b (0, 0.5, 0.5), Te at 4j (0.5, 0, 0.3072) and S at 2d (0.5, 0, 0.5).", "Another reference, in space group C2/m, lies 547 meV per atom above the crystal. It gives no polarisation, since it has no gap, or one under 0.15 eV, in r²SCAN+rVV10 (whose gaps are usually too narrow).", "The reference lies so high that it says little of how firmly the crystal is polar, and no depth is given for the polar well.", "The search found only far references, which take a large shear, or a shift of over 1.2 Å for some atom or 0.56 Å as a root mean square. A real crystal may well not switch by so long a route."]}, "run_times": {"this_property": ["The learned potential PET-OMat, screening of polarisation-switching paths (8 atoms, 6 paths): 24 s on 4 vCPUs (AMD EPYC).", "r²SCAN+rVV10 relaxation, 6 runs (8 atoms): from 10 s (200 k-points, 6 steps) to 80 s (405 k-points, 7 steps) on 16 vCPUs, summing to 3.1 min.", "Together these used 51 vCPU-minutes."]}}